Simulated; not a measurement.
{"material": "amorphous TiZrO₄ on Si", "family": "amorphous insulators on silicon, germanium and other cubic channels", "design": {"channel": "Si", "host": "Ti", "guest": "Zr", "share": 0.5, "nitrogen": 0}, "what": "one periodic stack of amorphous TiZrO₄ and Si(001), with two interfaces", "formula": "Ti19Zr19O92Si88", "method": "A stack is periodic, with two abrupt interfaces on Si(001), and has no native oxide, interlayer, hydrogen or fixed charge. The insulator has just enough extra anions to take the electrons of the faces' cut bonds. The insulator was melted and quenched between the faces by the learned potential PET-MAD, with every mass set to 25 u, under restraints that keep the channel whole, its back bonds free of anions, the anions apart and the film unpolarised. Then r²SCAN relaxed it for up to about eight steps at one k-point, with the channel's inner planes held, and lined up the two sides by the potentials at their atoms. The insulator's edges are medians over 6 cells of the glass alone, which PET-MAD quenched and r²SCAN relaxed. They are from PBE0 with 1/ε∞ of exact exchange, in one snapshot of PET-MAD's zero-point and 300 K vibrations. The channel's edges are HSE06's at r²SCAN's lattice, with the valence edge raised as spin–orbit coupling raises r²SCAN's. The code is our DFT code, but for the channel's lattice and spin–orbit shift and the glass's ε∞, which are VASP's.", "check_against_measurements": {"summary": "This method failed its check, against internal photoemission from one group on 12 channels and photoemission from seven groups on silicon. Between channels, a change in the insulator's conduction edge over the channel's valence edge was 0.68 eV off (root mean square), where 0.5 was allowed and predicting no change gives 0.70. A change of insulator was 0.69 eV off for electrons, against 0.64, and 0.87 for holes, against 0.92. Without silica, both were about twice as far off as predicting no change. Against internal photoemission, the conduction edges of insulators other than silica lay 0.5 eV too low on silicon, on average, and 0.5 eV too high on germanium. Barriers for holes were 0.7 eV too high on average, and Al₂O₃'s and HfO₂'s on silicon 0.9 to 2.3 eV too high. Nine of the alloy channels weren't compared, SiGe among them. The channel's gap, which the barrier for electrons subtracts, is unchecked, as are the density, the permittivity and the bonds.", "properties": {}}, "caveats": ["The potential feels no long-range field, and it sets where the ions near the interface end up, and so the interface's dipole. Melting eight pairs again in r²SCAN moved their mean barriers by up to 0.7 eV, and the standard errors leave that out.", "A stack has a gap if r²SCAN gives it over 0.3 eV at its one k-point. The others are averaged in, and the mean is unsound if they are the majority.", "By our own rule, a cell is partly crystallised if its cations' strongest Bragg peak is over half a perfect crystal's. Glassy ones have 0.15 to 0.4 of it, and some lie between.", "The hybrid's gaps of these glasses can miss those of real films by about 2 eV either way. Silica's is 9.9 eV against a measured 8.9 (Afanas'ev and Stesmans, 2000)."], "against_photoemission": "This very pair wasn't compared. In the check's TiO₂ on Si, the barrier for holes is 1.13 eV above one group's measured value. In the check's ZrO₂ on Si, the insulator's conduction edge over the channel's valence edge is 0.57 eV below the median of 3 series of measurements (whose values span 1.0 eV), and the barrier for holes is 0.30 eV above the median of 3 series of measurements (whose values span 0.6 eV). This design may miss by another amount.", "this_stack": {"electron_barrier_ev": 0.211, "hole_barrier_ev": 3.708, "r2scan_gap_at_one_k_point_ev": 0.191}, "mean_of_all_stacks": {"electron_barrier_ev": 0.353, "hole_barrier_ev": 3.566, "percent_with_a_gap": 70.0}, "partly_crystallised": false, "strongest_bragg_peak_of_the_cations": 0.217, "mean_atom_of_the_channel_faces": {"bonds_to_insulator_anions": 2.0, "bonds_to_insulator_cations": 0.0, "bonds_along_the_face": 0.0, "share_with_under_four_bonds": 0.0}, "largest_force_left_ev_angstrom": 0.025, "quench_ps": 13.8, "structure_from_learned_potential": {"lattice_angstrom": [[10.88, 0.0, 0.0], [0.0, 10.88, 0.0], [0.0, 0.0, 30.812]], "sites_fractional": [["Si", 0.9703, 0.9788, 0.4437], ["Si", 0.2683, 0.282, 0.4457], ["Si", 0.9747, 0.4866, 0.4451], ["Si", 0.2778, 0.7722, 0.4401], ["Si", 0.4823, 0.9788, 0.4431], ["Si", 0.7672, 0.2834, 0.4422], ["Si", 0.4758, 0.4937, 0.4446], ["Si", 0.7565, 0.777, 0.4405], ["Si", 0.1222, 0.3809, 0.4005], ["Si", 0.3732, 0.1303, 0.4021], ["Si", 0.1238, 0.8788, 0.4003], ["Si", 0.377, 0.6288, 0.3957], ["Si", 0.6216, 0.3856, 0.3993], ["Si", 0.8726, 0.1309, 0.4002], ["Si", 0.6217, 0.8819, 0.395], ["Si", 0.8697, 0.6285, 0.3997], ["Si", 0.0021, 0.2511, 0.3551], ["Si", 0.2498, 0.0044, 0.3555], ["Si", 0.0014, 0.7499, 0.3551], ["Si", 0.2477, 0.5015, 0.3539], ["Si", 0.5009, 0.2506, 0.3555], ["Si", 0.7513, 0.0062, 0.3534], ["Si", 0.5024, 0.7511, 0.3521], ["Si", 0.7491, 0.5035, 0.3538], ["Si", 0.125, 0.125, 0.309], ["Si", 0.375, 0.375, 0.309], ["Si", 0.125, 0.625, 0.309], ["Si", 0.375, 0.875, 0.309], ["Si", 0.625, 0.125, 0.309], ["Si", 0.875, 0.375, 0.309], ["Si", 0.625, 0.625, 0.309], ["Si", 0.875, 0.875, 0.309], ["Si", 0.0, 0.0, 0.2648], ["Si", 0.25, 0.25, 0.2648], ["Si", 0.0, 0.5, 0.2648], ["Si", 0.25, 0.75, 0.2648], ["Si", 0.5, 0.0, 0.2648], ["Si", 0.75, 0.25, 0.2648], ["Si", 0.5, 0.5, 0.2648], ["Si", 0.75, 0.75, 0.2648], ["Si", 0.125, 0.375, 0.2207], ["Si", 0.375, 0.125, 0.2207], ["Si", 0.125, 0.875, 0.2207], ["Si", 0.375, 0.625, 0.2207], ["Si", 0.625, 0.375, 0.2207], ["Si", 0.875, 0.125, 0.2207], ["Si", 0.625, 0.875, 0.2207], ["Si", 0.875, 0.625, 0.2207], ["Si", 0.0, 0.25, 0.1765], ["Si", 0.25, 0.0, 0.1765], ["Si", 0.0, 0.75, 0.1765], ["Si", 0.25, 0.5, 0.1765], ["Si", 0.5, 0.25, 0.1765], ["Si", 0.75, 0.0, 0.1765], ["Si", 0.5, 0.75, 0.1765], ["Si", 0.75, 0.5, 0.1765], ["Si", 0.125, 0.125, 0.1324], ["Si", 0.375, 0.375, 0.1324], ["Si", 0.125, 0.625, 0.1324], ["Si", 0.375, 0.875, 0.1324], ["Si", 0.625, 0.125, 0.1324], ["Si", 0.875, 0.375, 0.1324], ["Si", 0.625, 0.625, 0.1324], ["Si", 0.875, 0.875, 0.1324], ["Si", 0.0012, 0.9989, 0.0895], ["Si", 0.2461, 0.2524, 0.09], ["Si", 0.9999, 0.5012, 0.0847], ["Si", 0.2536, 0.7461, 0.0868], ["Si", 0.5054, 0.9952, 0.0895], ["Si", 0.7506, 0.25, 0.087], ["Si", 0.4998, 0.5005, 0.0863], ["Si", 0.7634, 0.7383, 0.0883], ["Si", 0.1248, 0.3714, 0.0421], ["Si", 0.3764, 0.126, 0.0506], ["Si", 0.1318, 0.8797, 0.0458], ["Si", 0.3761, 0.6249, 0.0391], ["Si", 0.6283, 0.3755, 0.0416], ["Si", 0.8751, 0.1193, 0.0448], ["Si", 0.6362, 0.8652, 0.0494], ["Si", 0.8867, 0.6262, 0.0346], ["Si", 0.0201, 0.2184, 0.001], ["Si", 0.2426, 0.0244, 0.0038], ["Si", 0.0034, 0.7903, 0.9936], ["Si", 0.2745, 0.4667, 0.9973], ["Si", 0.478, 0.2585, 0.0044], ["Si", 0.7723, 0.9682, 0.003], ["Si", 0.5299, 0.7401, 0.0009], ["Si", 0.7242, 0.5211, 0.9937], ["O", 0.117, 0.3409, 0.6869], ["O", 0.0806, 0.5356, 0.8656], ["O", 0.5254, 0.0176, 0.8906], ["Zr", 0.0233, 0.1086, 0.7638], ["Zr", 0.8093, 0.6417, 0.8007], ["Ti", 0.4542, 0.9991, 0.8371], ["Zr", 0.7918, 0.9363, 0.8329], ["O", 0.2336, 0.6994, 0.4835], ["O", 0.4489, 0.2282, 0.53], ["O", 0.0564, 0.7916, 0.5404], ["Zr", 0.2365, 0.2003, 0.8364], ["Ti", 0.5246, 0.0028, 0.9472], ["O", 0.7495, 0.4647, 0.6407], ["Ti", 0.301, 0.658, 0.6954], ["O", 0.5475, 0.0218, 0.4884], ["O", 0.1755, 0.3795, 0.7932], ["O", 0.4334, 0.8344, 0.8395], ["Zr", 0.1408, 0.4782, 0.6188], ["Ti", 0.5107, 0.5341, 0.7531], ["O", 0.633, 0.9284, 0.5877], ["O", 0.7424, 0.3211, 0.7124], ["O", 0.6985, 0.8862, 0.7303], ["O", 0.1861, 0.6518, 0.7869], ["O", 0.053, 0.9372, 0.7359], ["O", 0.2619, 0.8061, 0.7116], ["Zr", 0.7698, 0.5722, 0.6962], ["O", 0.4403, 0.9607, 0.7684], ["O", 0.7503, 0.459, 0.9463], ["O", 0.6231, 0.6304, 0.9845], ["O", 0.3831, 0.3656, 0.9881], ["O", 0.8664, 0.8738, 0.4529], ["O", 0.4856, 0.7101, 0.7623], ["Ti", 0.5706, 0.2908, 0.7045], ["O", 0.5578, 0.1262, 0.7026], ["Ti", 0.901, 0.3074, 0.7013], ["Ti", 0.3807, 0.8082, 0.6134], ["O", 0.1349, 0.1237, 0.9916], ["O", 0.9274, 0.1319, 0.7054], ["O", 0.377, 0.1571, 0.6118], ["O", 0.5805, 0.5489, 0.5815], ["O", 0.974, 0.3052, 0.759], ["O", 0.971, 0.5517, 0.6044], ["Zr", 0.4951, 0.4848, 0.6327], ["Zr", 0.0132, 0.3812, 0.8267], ["O", 0.304, 0.9773, 0.9576], ["Ti", 0.8778, 0.8822, 0.7252], ["O", 0.0907, 0.7907, 0.9502], ["O", 0.682, 0.7417, 0.4834], ["O", 0.3212, 0.5896, 0.8734], ["Zr", 0.1918, 0.9014, 0.909], ["O", 0.2689, 0.063, 0.6934], ["Ti", 0.5831, 0.8592, 0.7703], ["O", 0.2204, 0.493, 0.9489], ["O", 0.7641, 0.7102, 0.5654], ["O", 0.9391, 0.8997, 0.6669], ["O", 0.8702, 0.3254, 0.8693], ["O", 0.7705, 0.6997, 0.649], ["O", 0.3255, 0.4235, 0.6353], ["O", 0.0932, 0.0879, 0.6434], ["O", 0.9747, 0.5401, 0.7911], ["Zr", 0.2741, 0.1961, 0.5532], ["O", 0.8746, 0.7214, 0.7366], ["O", 0.1943, 0.0324, 0.555], ["O", 0.75, 0.0291, 0.6482], ["Zr", 0.3528, 0.6818, 0.8182], ["O", 0.5048, 0.1657, 0.9646], ["O", 0.6243, 0.9946, 0.8135], ["O", 0.6906, 0.7795, 0.8125], ["Zr", 0.961, 0.1655, 0.8954], ["O", 0.6916, 0.5669, 0.7575], ["Ti", 0.8092, 0.5646, 0.5944], ["O", 0.8261, 0.0529, 0.8791], ["Zr", 0.2552, 0.2268, 0.6552], ["Zr", 0.3796, 0.1158, 0.742], ["Ti", 0.0759, 0.6796, 0.8308], ["O", 0.6883, 0.0053, 0.9616], ["O", 0.9554, 0.2422, 0.9545], ["O", 0.1252, 0.3079, 0.8798], ["O", 0.9227, 0.9826, 0.5866], ["O", 0.1851, 0.7835, 0.8568], ["O", 0.4397, 0.7695, 0.5598], ["Zr", 0.1496, 0.9234, 0.6765], ["Zr", 0.7828, 0.8608, 0.6101], ["O", 0.3801, 0.8736, 0.4562], ["O", 0.6064, 0.3453, 0.864], ["O", 0.875, 0.9942, 0.7802], ["O", 0.9287, 0.7721, 0.8306], ["O", 0.4976, 0.8344, 0.9619], ["O", 0.3723, 0.3883, 0.4543], ["Ti", 0.9237, 0.0807, 0.6441], ["O", 0.217, 0.2385, 0.4924], ["O", 0.5374, 0.3559, 0.7633], ["O", 0.6961, 0.2355, 0.4854], ["O", 0.0252, 0.5466, 0.4904], ["O", 0.6615, 0.175, 0.5777], ["O", 0.7898, 0.4115, 0.5644], ["O", 0.218, 0.8324, 0.6237], ["O", 0.7693, 0.5504, 0.8556], ["Ti", 0.7413, 0.3123, 0.6062], ["O", 0.0701, 0.0225, 0.9046], ["O", 0.932, 0.4835, 0.7048], ["O", 0.5148, 0.5571, 0.4898], ["O", 0.4217, 0.182, 0.8091], ["O", 0.4677, 0.5216, 0.813], ["O", 0.4555, 0.9278, 0.6434], ["O", 0.1561, 0.5826, 0.6798], ["Ti", 0.4846, 0.3497, 0.8255], ["O", 0.4108, 0.6629, 0.6477], ["Zr", 0.5692, 0.0668, 0.6299], ["Ti", 0.5907, 0.1572, 0.521], ["Ti", 0.2289, 0.465, 0.8909], ["O", 0.2901, 0.0371, 0.8614], ["O", 0.3464, 0.3461, 0.8624], ["Ti", 0.7419, 0.4204, 0.8881], ["O", 0.3399, 0.5343, 0.7347], ["O", 0.8739, 0.3802, 0.458], ["O", 0.0125, 0.0198, 0.4922], ["O", 0.5677, 0.5021, 0.6937], ["O", 0.5788, 0.3033, 0.6412], ["O", 0.8801, 0.2517, 0.636], ["O", 0.0314, 0.1702, 0.8279], ["O", 0.1667, 0.2986, 0.5953], ["Ti", 0.0505, 0.9569, 0.5453], ["Ti", 0.1251, 0.6466, 0.5231], ["O", 0.209, 0.1314, 0.7732], ["Zr", 0.5804, 0.6785, 0.5333], ["Zr", 0.1127, 0.4669, 0.7368], ["O", 0.8841, 0.8802, 0.9849], ["O", 0.2019, 0.5677, 0.5678], ["O", 0.3818, 0.2752, 0.7038]]}, "structure_after_r2scan": {"lattice_angstrom": [[10.88, 0.0, 0.0], [0.0, 10.88, 0.0], [0.0, 0.0, 30.812]], "sites_fractional": [["Si", 0.9677, 0.9758, 0.4422], ["Si", 0.2673, 0.2797, 0.4435], ["Si", 0.9729, 0.4837, 0.4427], ["Si", 0.2764, 0.7711, 0.4386], ["Si", 0.4802, 0.9769, 0.4412], ["Si", 0.7663, 0.2813, 0.4407], ["Si", 0.4745, 0.4891, 0.443], ["Si", 0.7534, 0.7766, 0.4395], ["Si", 0.1213, 0.3796, 0.3995], ["Si", 0.3724, 0.1293, 0.4012], ["Si", 0.1217, 0.8771, 0.3998], ["Si", 0.3766, 0.6273, 0.3955], ["Si", 0.6206, 0.3833, 0.3986], ["Si", 0.8717, 0.1291, 0.3997], ["Si", 0.6207, 0.8813, 0.3942], ["Si", 0.867, 0.6276, 0.3997], ["Si", 0.001, 0.2499, 0.3543], ["Si", 0.249, 0.0026, 0.3549], ["Si", 0.9993, 0.7483, 0.3546], ["Si", 0.2475, 0.5007, 0.3533], ["Si", 0.5003, 0.2494, 0.3547], ["Si", 0.7508, 0.0052, 0.3527], ["Si", 0.5014, 0.75, 0.3516], ["Si", 0.7482, 0.5022, 0.3533], ["Si", 0.125, 0.125, 0.309], ["Si", 0.375, 0.375, 0.309], ["Si", 0.125, 0.625, 0.309], ["Si", 0.375, 0.875, 0.309], ["Si", 0.625, 0.125, 0.309], ["Si", 0.875, 0.375, 0.309], ["Si", 0.625, 0.625, 0.309], ["Si", 0.875, 0.875, 0.309], ["Si", 0.0, 0.0, 0.2648], ["Si", 0.25, 0.25, 0.2648], ["Si", 0.0, 0.5, 0.2648], ["Si", 0.25, 0.75, 0.2648], ["Si", 0.5, 0.0, 0.2648], ["Si", 0.75, 0.25, 0.2648], ["Si", 0.5, 0.5, 0.2648], ["Si", 0.75, 0.75, 0.2648], ["Si", 0.125, 0.375, 0.2207], ["Si", 0.375, 0.125, 0.2207], ["Si", 0.125, 0.875, 0.2207], ["Si", 0.375, 0.625, 0.2207], ["Si", 0.625, 0.375, 0.2207], ["Si", 0.875, 0.125, 0.2207], ["Si", 0.625, 0.875, 0.2207], ["Si", 0.875, 0.625, 0.2207], ["Si", 0.0, 0.25, 0.1765], ["Si", 0.25, 0.0, 0.1765], ["Si", 0.0, 0.75, 0.1765], ["Si", 0.25, 0.5, 0.1765], ["Si", 0.5, 0.25, 0.1765], ["Si", 0.75, 0.0, 0.1765], ["Si", 0.5, 0.75, 0.1765], ["Si", 0.75, 0.5, 0.1765], ["Si", 0.125, 0.125, 0.1324], ["Si", 0.375, 0.375, 0.1324], ["Si", 0.125, 0.625, 0.1324], ["Si", 0.375, 0.875, 0.1324], ["Si", 0.625, 0.125, 0.1324], ["Si", 0.875, 0.375, 0.1324], ["Si", 0.625, 0.625, 0.1324], ["Si", 0.875, 0.875, 0.1324], ["Si", 0.0011, 0.9987, 0.0897], ["Si", 0.2461, 0.2513, 0.09], ["Si", 0.9998, 0.5005, 0.0846], ["Si", 0.254, 0.7453, 0.0866], ["Si", 0.5056, 0.9948, 0.0896], ["Si", 0.7504, 0.2506, 0.0869], ["Si", 0.5, 0.5001, 0.0857], ["Si", 0.7631, 0.738, 0.0879], ["Si", 0.1232, 0.3693, 0.0419], ["Si", 0.3757, 0.1235, 0.0505], ["Si", 0.1304, 0.8782, 0.0461], ["Si", 0.3754, 0.6244, 0.0375], ["Si", 0.6279, 0.3742, 0.0405], ["Si", 0.8747, 0.119, 0.0449], ["Si", 0.6351, 0.8651, 0.0489], ["Si", 0.8848, 0.6235, 0.0337], ["Si", 0.0202, 0.215, 0.0009], ["Si", 0.2402, 0.0227, 0.0044], ["Si", 0.0004, 0.7881, 0.995], ["Si", 0.2737, 0.4618, 0.9975], ["Si", 0.4767, 0.2561, 0.0046], ["Si", 0.7738, 0.9675, 0.0035], ["Si", 0.5315, 0.7394, 0.0], ["Si", 0.722, 0.5195, 0.9923], ["O", 0.113, 0.3204, 0.685], ["O", 0.0852, 0.5219, 0.8632], ["O", 0.5314, 0.0203, 0.8892], ["Zr", 0.0175, 0.0952, 0.7627], ["Zr", 0.8154, 0.6286, 0.7979], ["Ti", 0.4581, 0.9909, 0.8379], ["Zr", 0.7951, 0.9217, 0.8324], ["O", 0.2342, 0.6966, 0.4826], ["O", 0.4455, 0.2242, 0.5276], ["O", 0.0495, 0.7846, 0.5375], ["Zr", 0.2329, 0.1843, 0.8351], ["Ti", 0.5319, 0.0032, 0.9469], ["O", 0.7452, 0.4486, 0.6392], ["Ti", 0.2902, 0.6422, 0.6919], ["O", 0.5468, 0.0183, 0.487], ["O", 0.1707, 0.3605, 0.7901], ["O", 0.4435, 0.8249, 0.8413], ["Zr", 0.137, 0.4628, 0.6154], ["Ti", 0.5089, 0.5243, 0.7514], ["O", 0.6287, 0.9071, 0.5862], ["O", 0.7324, 0.3022, 0.7106], ["O", 0.6954, 0.87, 0.7288], ["O", 0.1973, 0.6443, 0.7885], ["O", 0.0466, 0.9222, 0.7333], ["O", 0.2537, 0.7907, 0.7089], ["Zr", 0.7649, 0.5596, 0.6939], ["O", 0.4404, 0.9455, 0.7676], ["O", 0.7469, 0.4558, 0.944], ["O", 0.6235, 0.6305, 0.9816], ["O", 0.3825, 0.3621, 0.9865], ["O", 0.8635, 0.8722, 0.4532], ["O", 0.4857, 0.6972, 0.7646], ["Ti", 0.5593, 0.271, 0.7023], ["O", 0.5506, 0.1068, 0.6995], ["Ti", 0.8898, 0.2901, 0.6998], ["Ti", 0.3686, 0.7926, 0.6097], ["O", 0.1358, 0.123, 0.9897], ["O", 0.923, 0.1161, 0.7031], ["O", 0.3742, 0.1424, 0.6097], ["O", 0.578, 0.5435, 0.5813], ["O", 0.9674, 0.2886, 0.7568], ["O", 0.9639, 0.5318, 0.6015], ["Zr", 0.4901, 0.4769, 0.6312], ["Zr", 0.0112, 0.3695, 0.8258], ["O", 0.3005, 0.9716, 0.9583], ["Ti", 0.8748, 0.8686, 0.7228], ["O", 0.0859, 0.7854, 0.9506], ["O", 0.6744, 0.7452, 0.4825], ["O", 0.327, 0.5729, 0.8753], ["Zr", 0.1928, 0.8912, 0.9115], ["O", 0.2629, 0.0467, 0.6909], ["Ti", 0.584, 0.8461, 0.7708], ["O", 0.2147, 0.481, 0.9486], ["O", 0.7647, 0.6952, 0.5622], ["O", 0.9337, 0.8842, 0.6641], ["O", 0.869, 0.3116, 0.8683], ["O", 0.7703, 0.6831, 0.6452], ["O", 0.321, 0.4097, 0.634], ["O", 0.0878, 0.0723, 0.6401], ["O", 0.9791, 0.5249, 0.7875], ["Zr", 0.2718, 0.1853, 0.5492], ["O", 0.8738, 0.7067, 0.7329], ["O", 0.1947, 0.0201, 0.5521], ["O", 0.7457, 0.0126, 0.6454], ["Zr", 0.3592, 0.6723, 0.8217], ["O", 0.5043, 0.163, 0.9644], ["O", 0.6284, 0.9808, 0.8117], ["O", 0.6954, 0.7646, 0.8116], ["Zr", 0.961, 0.1546, 0.8958], ["O", 0.6914, 0.5549, 0.7562], ["Ti", 0.8031, 0.5503, 0.5924], ["O", 0.8306, 0.0371, 0.8783], ["Zr", 0.2516, 0.2101, 0.6525], ["Zr", 0.3712, 0.095, 0.7406], ["Ti", 0.0842, 0.6697, 0.8306], ["O", 0.6939, 0.0089, 0.9611], ["O", 0.954, 0.2349, 0.9538], ["O", 0.1232, 0.2951, 0.8781], ["O", 0.9177, 0.9731, 0.5841], ["O", 0.1916, 0.7695, 0.8589], ["O", 0.4293, 0.7586, 0.5568], ["Zr", 0.1419, 0.9085, 0.6739], ["Zr", 0.783, 0.8448, 0.6068], ["O", 0.3778, 0.8729, 0.4552], ["O", 0.6066, 0.3383, 0.8608], ["O", 0.872, 0.9805, 0.7784], ["O", 0.9352, 0.7594, 0.8271], ["O", 0.5015, 0.8362, 0.9608], ["O", 0.3694, 0.3863, 0.4543], ["Ti", 0.9177, 0.0675, 0.6414], ["O", 0.2139, 0.2318, 0.49], ["O", 0.5323, 0.3468, 0.7605], ["O", 0.6961, 0.2329, 0.4846], ["O", 0.0252, 0.543, 0.4884], ["O", 0.6519, 0.1602, 0.577], ["O", 0.7784, 0.3954, 0.5628], ["O", 0.2056, 0.8163, 0.621], ["O", 0.7804, 0.5356, 0.8525], ["Ti", 0.7327, 0.2989, 0.6051], ["O", 0.0773, 0.0175, 0.9026], ["O", 0.9239, 0.4634, 0.7021], ["O", 0.5173, 0.5493, 0.4889], ["O", 0.4189, 0.1692, 0.8063], ["O", 0.4618, 0.5068, 0.8114], ["O", 0.4447, 0.912, 0.6393], ["O", 0.1464, 0.5639, 0.6776], ["Ti", 0.4814, 0.3372, 0.8234], ["O", 0.4002, 0.6505, 0.6445], ["Zr", 0.5631, 0.047, 0.6275], ["Ti", 0.5882, 0.1535, 0.5186], ["Ti", 0.2294, 0.4501, 0.8913], ["O", 0.294, 0.0241, 0.8598], ["O", 0.3431, 0.3316, 0.8601], ["Ti", 0.7425, 0.4105, 0.8865], ["O", 0.3416, 0.5236, 0.7302], ["O", 0.8728, 0.3779, 0.4569], ["O", 0.0106, 0.018, 0.4911], ["O", 0.5665, 0.5034, 0.6912], ["O", 0.5704, 0.2939, 0.6406], ["O", 0.8731, 0.2366, 0.6343], ["O", 0.0286, 0.1595, 0.8262], ["O", 0.1645, 0.2844, 0.5926], ["Ti", 0.0478, 0.9496, 0.5429], ["Ti", 0.1242, 0.6414, 0.5208], ["O", 0.2038, 0.1083, 0.7726], ["Zr", 0.5772, 0.6731, 0.5311], ["Zr", 0.1059, 0.4437, 0.7337], ["O", 0.8839, 0.8798, 0.984], ["O", 0.1966, 0.5594, 0.5665], ["O", 0.3761, 0.2568, 0.7031]]}, "definitions": "The barrier for holes is the channel's valence edge less the insulator's, and that for electrons is the insulator's conduction edge less the channel's. By our own rule, the glass's valence edge passes over one filled level for every 20 anions, which in oxides usually puts it 0.2 to 0.7 eV under the highest, and with nitrogen can put it further. Its conduction edge passes over up to as many empty levels that are spread over fewer than ten atoms.", "run_times": ["r²SCAN and HSE06 on the channel's crystal in our DFT code (8 atoms): 26 s on 16 vCPUs (Intel Xeon).", "melt, quench and vibrations of the glass with PET-MAD, 6 runs (102 atoms): 2,194 to 2,391 s each on 4 vCPUs (AMD EPYC).", "r²SCAN relaxation of the glass in our DFT code, 6 runs (102 atoms): 197 to 499 s each on 16 vCPUs (AMD EPYC, Intel Xeon).", "levels of the glass in our DFT code, once with HSE06 and twice with dielectric-dependent PBE0, 6 runs (102 atoms): 235 to 351 s each on 16 vCPUs (AMD EPYC, Intel Xeon).", "melt and quench of the insulator on the channel with PET-MAD, 10 runs (218 atoms): 536 to 1,252 s each on 16 vCPUs (AMD EPYC, Intel Xeon).", "r²SCAN relaxation of the stack in our DFT code, 10 runs (218 atoms): 169 to 551 s each on 16 vCPUs (AMD EPYC, Intel Xeon)."]}